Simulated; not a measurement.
{"formula": "LaCoGe3", "space_group": "Cmmm", "property": "orbital make-up of the electronic states", "method": {"name": "r²SCAN, with Löwdin's projections of the states", "program": "our DFT code", "known_error": "In our tests on 61 crystals, our DFT code and VASP agreed within 0.05 eV on a centre and 1 point on a share nine times in ten, but another choice of orbitals often changes a share by 10 to 60% of itself, and typically moves a centre by 0.1 eV, or by 0.3 for an early metal's d and 0.7 for a metal's p."}, "notes": ["Our DFT code projects the states on free atoms' orbitals, made orthogonal by Löwdin's method, and our own script averages over energy, so counts and shares are approximate.", "A shell's centre is the mean energy of the middle 80% of its filled states, over all its element's atoms, and its marks are the means around their 10% and 90% points. Its count includes its share of the bonds, so a formally empty shell has one too.", "Energies are from the Fermi level, and states are counted down to −12 eV, or −17 for La 5d, Ge 4s and Ge 4p. A shell may have gaps between its marks, so its centre is a mean and needn't be a level. Weight in a distant band can pull a mark far out, and the centre too.", "Densities of states are of both spins, and are converged to about 5%, except beside narrow peaks and in dips. Those at the Fermi level are averaged over about 0.1 eV, so beside a steep edge they take in its tail.", "The rest of the states lies in shells that aren't named, such as most elements' outer s, or in no orbital, as between the atoms. Most metals' empty p shells aren't projected on, so their neighbours' counts and shares take in part of that weight.", "The d shell of La is wide enough to take in part of the neighbours' states, so its weight in the filled states and at the Fermi level can be too high.", "The f shell of La is empty in the free atom, so its count is mixed in from other states, and its weight in the filled states and at the Fermi level depends much on the projection.", "The remaining notes are on the crystal's structure and ground state.", "r²SCAN puts the magnetic metals Cr, Fe and Co too low in energy beside many of their compounds, so one that has been made can seem unstable, most of all where that element is among its competing phases.", "r²SCAN can give a metal moments that are too large, or that the real one lacks, and can choose the wrong order."], "caution": "The crystal's structure or ground state is in some doubt; see the notes after the results.", "structure": {"cell": {"a": 4.2, "b": 21.775, "c": 4.249}, "sites": [["La", "4i", 0, 0.168, 0], ["Co", "4j", 0, 0.3942, 0.5], ["Ge", "4i", 0, 0.4432, 0], ["Ge", "4j", 0, 0.057, 0.5], ["Ge", "4j", 0, 0.286, 0.5]], "relaxed_in": "r²SCAN", "starting_structure": "a guess, made by putting other elements into a structure that a learned potential had relaxed, and scaling its cell"}, "values": {"filled_shells": {"La 5d": {"electrons_per_atom": 2.3, "centre_eV": -2.71, "lower_mark_eV": -8.5, "upper_mark_eV": -0.4}, "La 4f": {"electrons_per_atom": 0.2, "centre_eV": -1.77, "lower_mark_eV": -5.6, "upper_mark_eV": -0.3}, "Co 3d": {"electrons_per_atom": 8.0, "centre_eV": -1.67, "lower_mark_eV": -3.3, "upper_mark_eV": -0.5}, "Ge 4s": {"electrons_per_atom": 1.4, "centre_eV": -8.6, "lower_mark_eV": -10.8, "upper_mark_eV": -4.6}, "Ge 4p": {"electrons_per_atom": 2.7, "centre_eV": -3.11, "lower_mark_eV": -7.9, "upper_mark_eV": -0.9}}, "states_at_the_fermi_level_per_eV_per_atom": 0.47, "mean_states_per_eV_per_atom_in_ranges_from_the_fermi_level": {"−1.5 to 0 eV": 0.86, "−0.3 to 0 eV": 0.51, "0 to 0.3 eV": 0.47, "0 to 1.5 eV": 0.39}, "shares_at_the_fermi_level_percent": {"Co 3d": 43, "Ge 4p": 27, "La 5d": 20, "Ge 4s": 3, "La 4f": 3, "the rest": 4}, "states_at_the_fermi_level_per_eV_per_atom_of_its_element": {"La 5d": 0.48, "La 4f": 0.065, "Co 3d": 1.01, "Ge 4s": 0.022, "Ge 4p": 0.22}}, "ground_state": {"method": "r²SCAN", "program": "our DFT code", "energy_above_hull_meV_per_atom": 67, "magnetic_order": "ferromagnetic", "kind_of_order_is_decided_in_this_method": false}, "notes_on_the_results": {"notes": ["Within 1.5 eV of the Fermi level the density of states, per eV and atom and averaged over about 0.1 eV, is highest (1.05) at −0.60 eV. Within 1.5 eV of the Fermi level it is lowest (0.29) at +0.75 eV.", "The remaining notes are on the crystal's structure and ground state.", "The crystal lies 67 meV per atom above another structure of this formula, a measured one (COD 1527923) in space group I4mm.", "The magnetic order is undecided, since the lowest states are too close to rank with confidence."]}, "run_times": {"this_property": ["Our DFT code, r²SCAN single point with density of states (10 atoms, 9×9×9 k-mesh, 16×16×16 k-mesh for the density of states, spin-polarised): 98 s on 16 vCPUs (AMD EPYC)."]}}